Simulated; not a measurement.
{"formula": "ScTiIn2", "space_group": "P4/mmm", "property": "a calculation that gave no result", "of": {"calculation": "magnetocrystalline anisotropy", "settings": {"functional": "r2SCAN", "self-consistent": false}}, "method": {"name": "magnetocrystalline anisotropy, for the crystal as relaxed in r²SCAN", "program": "dft"}, "notes": ["The remaining notes are on the crystal's structure and ground state.", "r²SCAN can give a metal moments that are too large, or that the real one lacks, and can choose the wrong order."], "structure": {"cell": {"a": 4.341, "c": 4.423}, "sites": [["Sc", "1a", 0, 0, 0], ["Ti", "1c", 0.5, 0.5, 0], ["In", "2e", 0, 0.5, 0.5]], "relaxed_in": "r²SCAN", "starting_structure": "a calculated one from the Alexandria database"}, "ground_state": {"method": "r²SCAN", "program": "dft", "energy_above_hull_meV_per_atom": 0, "magnetic_order": "antiferromagnetic"}, "notes_on_the_results": {"notes": ["The anisotropy is not settled, since the spins' response to spin–orbit coupling could not be solved."]}, "run_times": {"this_calculation": ["r²SCAN single point with force-theorem magnetic anisotropy, stopped by an error (8 atoms, 216 k-points, spin-polarised): 15 s on 16 vCPUs (AMD EPYC)."]}}